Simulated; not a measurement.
{"formula": "NaVO3", "space_group": "C2/c", "property": "relaxed structure and ground state", "method": {"name": "optB88-vdW", "program": "VASP 6.6.1", "in_general": "The crystal is relaxed with density functional theory in VASP, a plane-wave PAW code, using optB88-vdW, a nonlocal van der Waals functional, with spin. DFT starts from a learned potential's guess (PET-MAD or PET-OMat) where that lies near the starting structure, and from the starting structure too where the guess goes far. A few collinear magnetic orders are tried wherever a moment survives, and the relaxation keeps the starting symmetry unless such an order lowers it. All this is at 0 K, for perfectly ordered crystals, without zero-point energy, spin–orbit coupling or a Hubbard U. VASP gives the energies, forces and stresses, and our own optimiser moves the atoms and the cell, with the stress corrected for the finite cutoff.", "caveats": ["It was published in Cc, but has C2/c within 0.1 Å."]}, "structure": {"cell": {"a": 10.649, "b": 9.428, "c": 5.906, "beta": 109.4}, "sites": [["Na", "4e", 0, 0.0867, 0.25], ["Na", "4e", 0, 0.7133, 0.25], ["V", "8f", 0.2075, 0.4096, 0.2345], ["O", "8f", 0.1273, 0.1013, 0.6652], ["O", "8f", 0.143, 0.2495, 0.172], ["O", "8f", 0.1468, 0.4941, 0.454]], "relaxed_in": "optB88-vdW", "starting_structure": "a measured one from the Crystallography Open Database", "before_relaxation": {"space_group": "Cc", "cell": {"a": 10.494, "b": 9.434, "c": 5.863, "beta": 108.8}, "sites": [["Na", "4a", 0, 0.088, 0], ["Na", "4a", 0, 0.295, 0.5], ["V", "4a", 0.2076, 0.4102, 0.9887], ["V", "4a", 0.2925, 0.0897, 0.5109], ["O", "4a", 0.127, 0.099, 0.414], ["O", "4a", 0.143, 0.252, 0.933], ["O", "4a", 0.147, 0.494, 0.213], ["O", "4a", 0.352, 0.008, 0.292], ["O", "4a", 0.356, 0.247, 0.574], ["O", "4a", 0.373, 0.399, 0.085]]}}, "values": {"volume_Å3_per_atom": 13.98, "density_g_per_cm3": 2.9, "formation_energy_eV_per_atom": -2.534, "band_gap_eV": 3.14, "least_direct_gap_eV": 3.17, "magnetic_order": "none"}, "measured": ["Measured at an unlisted temperature, in space group Cc: a = 10.494 Å, b = 9.434 Å, c = 5.863 Å and β = 108.80° (Ferroelectrics 9, 49, 1975; COD 1536810). The relaxed volume is 1.8% larger. The relaxed crystal is more symmetric than the measured one: its cell's shape differs by strains of up to 1.0%, and its atoms are displaced by up to 0.08 Å."], "notes_on_the_results": {"notes": ["Relaxed NaVO₃: space group C2/c, 20 atoms in the primitive cell, 13.98 Å³ per atom, 2.90 g/cm³", "The crystal began in space group Cc with 20 atoms in the primitive cell, and ended within 0.03 Å of this higher symmetry.", "Neighbours: Na1 has 6 O (2 at 2.31 and 4 at 2.38 Å) [NaO₆ octahedron, angles 84 to 97°]. Na2 has 6 O (2 at 2.37, 2 at 2.48 and 2 at 2.63 Å). V has 4 O (1 at 1.65, 1 at 1.66 and 2 at 1.81 Å) [VO₄ tetrahedron, uneven bonds, angles 105 to 112°]. O1 has 1 V at 1.66 Å and 3 Na (1 at 2.37 and 2 at 2.38 Å). O2 has 1 V at 1.65 Å and 2 Na at 2.31 and 2.48 Å. O3 has 2 V at 1.81 Å (140° apart) and 1 Na at 2.63 Å. The shortest Na–V distance is 3.20 Å, Na–Na 3.37 Å and V–V 3.41 Å.", "DFT ends in this structure both from the starting structure and from a learned potential's guess.", "Formation energy: −2.534 eV per atom, from bcc Na (space group Im-3m), bcc V (space group Im-3m) and O₂ molecules.", "Magnetism: no moments survive from a start with parallel spins.", "Band gap (optB88-vdW): 3.14 eV, indirect, from Γ to a point near k = (0.65, 0, −0.19). The least direct gap is 3.17 eV, at a point near k = (0.18, 0, −0.21). Here k is in the reciprocal axes of the conventional cell."]}, "run_times": {"this_calculation": ["VASP, optB88-vdW single point, 2 runs (20 atoms, 18 k-points, spin-polarised, light settings): 80 to 88 s each on 32 vCPUs.", "The learned potential PET-OMat, finite-difference Hessian to precondition DFT's relaxation, 3 runs (20 atoms): 11 to 14 s each on 4 vCPUs (AMD EPYC), summing to 37 s.", "VASP, optB88-vdW relaxation, 3 runs (20 atoms): from 5.0 min (75 k-points, 3 steps) to 6.7 min (18 k-points, 9 steps) on 32 vCPUs, summing to 17 min.", "VASP, optB88-vdW single point with band energies (20 atoms, 36 k-points, bands at 133 k-points): 5.0 min on 32 vCPUs (AMD EPYC).", "Together these used 13 vCPU-hours."]}}